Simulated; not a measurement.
{"formula": "Fe3NiRh4", "space_group": "Pmmm", "property": "Bader charges", "method": {"name": "r²SCAN, with Bader's analysis of the density", "program": "our DFT code", "known_error": "In our tests on over 100 crystals, our DFT code's and VASP's mean charges of an element differed by 0.01 e in the median, and by about 0.3 e at most, in perchlorates, where our DFT code's match a calculation with all the electrons."}, "notes": ["Sites are numbered by element in the order of the structure's list, and are given only where an element's atoms differ by 0.05 e or more.", "A Bader charge is not an oxidation state: in a salt it's usually smaller, and in an alloy it also counts how the atoms share the space.", "Our own script averages the atoms' charges, and gives any maximum of the density on a bond between two like atoms of a non-metal or metalloid to those atoms.", "Electrons between the atoms, as in an electride, count as an atom's unless the density has a maximum there.", "The remaining notes are on the crystal's structure and ground state.", "r²SCAN puts the magnetic metals Cr, Fe and Co too low in energy beside many of their compounds, so one that has been made can seem unstable, most of all where that element is among its competing phases.", "r²SCAN can give a metal moments that are too large, or that the real one lacks, and can choose the wrong order."], "caution": "The crystal's structure or ground state is in some doubt; see the notes after the results.", "structure": {"cell": {"a": 3.013, "b": 4.191, "c": 8.358}, "sites": [["Fe", "1a", 0, 0, 0], ["Fe", "2r", 0, 0.5, 0.2571], ["Ni", "1c", 0, 0, 0.5], ["Rh", "1f", 0.5, 0.5, 0], ["Rh", "1h", 0.5, 0.5, 0.5], ["Rh", "2s", 0.5, 0, 0.2478]], "relaxed_in": "r²SCAN", "starting_structure": "a calculated one from the Alexandria database"}, "values": {"mean_charges_e": {"Fe": 0.7, "Ni": 0.18, "Rh": -0.57}, "charges_of_unlike_sites_e": {"Rh1": -0.64, "Rh2": -0.49, "Rh3": -0.58}, "mean_basin_volumes_Å3": {"Fe": 10.1, "Ni": 10.8, "Rh": 16.1}}, "ground_state": {"method": "r²SCAN", "program": "our DFT code", "energy_above_hull_meV_per_atom": 11, "magnetic_order": "ferromagnetic"}, "notes_on_the_results": {"notes": ["The remaining notes are on the crystal's structure and ground state.", "The ground state leaves out spin–orbit coupling, which is strong on Rh, and can change or remove the moments, and with them the order and any gap."]}, "run_times": {"this_property": ["Our DFT code, r²SCAN single point with Bader charges (8 atoms, 800 k-points, spin-polarised): 26 s on 16 vCPUs (AMD EPYC)."]}}